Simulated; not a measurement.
{"material": "VCoSi on H-terminated diamond(001)", "family": "contacts to diamond", "design": {"semiconductor": "diamond", "face": "(001)", "contact": "VCoSi", "termination": "H"}, "name": "VCoSi on H-terminated diamond(001)", "semiconductor": "diamond", "semiconductor_face": "(001)", "contact": "VCoSi", "contact_structure": "relaxed from COD 8102916", "contact_space_group": "Pnma", "spin": "none, so any magnetic order is left out", "terminating_element": "H", "segregated_element": null, "method": "Periodic cells of alternating semiconductor and contact, each with two interfaces and its own orientation of the contact, which takes the strain. The learned potential PET-MAD chose each cell's endings and arrangement. Our DFT code then relaxed all but the semiconductor's middle in r²SCAN (PAW, 480 eV). A barrier joins r²SCAN's Fermi level to the bulk's HSE06 band edges through the electrostatic potential in that middle, with spin–orbit coupling in the valence edge. It and the interface energy are means of the cell's two interfaces. The interface energy is against the bulk semiconductor and the strained contact, whose strain energy is the learned potential's, at the chemical potentials given, which are in the middle of any range that is left free, and against the pure element for any added atoms. That with no reservoir has each cell at the potentials that favour it least, of those that the two crystals allow. A relaxation has settled once its forces are under 0.12 eV/Å and the next step promises under 0.03 eV, or once they are under 0.35 eV/Å and two steps have gained under 0.03 eV.", "check_against_measurements": {"summary": "This method failed its comparison with measurements on such contacts. Against published hole barriers of 38 contacts on bare or terminated diamond, it was 0.62 eV off (root mean square), and 0.31 eV too high on average. The difference between two contacts or terminations was 0.66 eV off, which ties with the 0.67 eV of predicting none. Compounds and interface energies are unchecked. That comparison came before terminated faces were made to keep their order, and a rerun of most of those cases was no better. The calculated gap is 5.30 eV, against a measured 5.47 (as quoted by Baumann and Nemanich, Journal of Applied Physics 83, 2072, 1998). So these values are this method's, and aren't known to be a real contact's.", "properties": {}}, "notes": ["every interface is clean and at 0 K; the search lets the outer 3 to 4 Å of each crystal mix, which for a reactive metal can take up most or all of the contact, as that may be only 11 Å thick", "the search is short and can miss the lowest arrangement, and the barriers have no image lowering or band bending", "the k-mesh is shifted to leave out the zone's centre, so states at a band's very edge aren't sampled; a negative barrier means that the Fermi level lies in the band, and its size is rough", "VASP supplied the band edges' small steps from the k-mesh to the true extrema, and the spin–orbit shift", "each face has one terminating atom for each of its outer atoms, and the search favoured arrangements that keep that layer on it under the contact"], "caution": "Some of these results are doubtful; see the notes after them.", "electron_barrier_eV": 4.92, "hole_barrier_eV": 0.37, "hse06_band_gap_eV": 5.3, "interface_energy_J_per_m2": 2.64, "interface_energy_with_no_reservoir_J_per_m2": 2.99, "values_are": "means over the cells", "cells_without_a_result": 0, "barrier_standard_error_eV": 0.1, "barrier_standard_error_is": "from the 0.14 eV by which such a contact's cells usually scatter", "chemical_potentials_against_the_elements_eV": {"C": 0.0, "V": -0.55, "Co": -0.55, "Si": -0.55}, "cells": [{"contact_face": "(100)", "contact_strains_percent": [5.2, 1.2], "area_angstrom2": 50.7, "formula": "C184H16Co20Si20V16", "electron_barrier_eV": 4.9, "hole_barrier_eV": 0.4, "interface_energy_J_per_m2": 2.62, "k_mesh": [4, 4, 1], "largest_force_eV_per_angstrom": 0.31, "relaxation_settled": true, "thickest_mixed_layer_angstrom": 0.0, "contact_atoms": 56, "contact_atoms_over_3.6_angstrom_from_the_semiconductors": 56, "structure_from_the_learned_potential": {"lattice_angstrom": [[5.035, 5.035, 0.0], [-5.035, 5.035, 0.0], [1.173, 1.129, 38.792]], "species": ["Co", "Co", "V", "V", "V", "V", "Co", "Co", "Si", "Si", "Co", "Co", "Si", "Si", "H", "H", "H", "H", "H", "H", "H", "H", "C", "C", "C", "C", "C", "C", "C", "C", "C", "C", "C", "C", "C", "C", "C", "C", "C", "C", "C", "C", "C", "C", "C", "C", "C", "C", "C", "C", "C", "C", "C", "C", "C", "C", "C", "C", "C", "C", "C", "C", "C", "C", "C", "C", "C", "C", "C", "C", "C", "C", "C", "C", "C", "C", "C", "C", "C", "C", "C", "C", "C", "C", "C", "C", "C", "C", "C", "C", "C", "C", "C", "C", "C", "C", "C", "C", "C", "C", "C", "C", "C", "C", "C", "C", "C", "C", "C", "C", "C", "C", "C", "C", "C", "C", "C", "C", "C", "C", "C", "C", "C", "C", "C", "C", "C", "C", "C", "C", "C", "C", "C", "C", "C", "C", "C", "C", "C", "C", "C", "C", "C", "C", "C", "C", "C", "C", "C", "C", "C", "C", "C", "C", "C", "C", "C", "C", "C", "C", "C", "C", "C", "C", "C", "C", "C", "C", "C", "C", "C", "C", "C", "C", "C", "C", "C", "C", "C", "C", "C", "C", "C", "C", "C", "C", "C", "C", "C", "C", "C", "C", "C", "C", "C", "C", "C", "C", "C", "C", "C", "C", "C", "C", "C", "C", "H", "H", "H", "H", "H", "H", "H", "H", "Si", "Si", "Co", "Co", "Si", "Si", "Co", "Co", "V", "V", "V", "V", "Co", "Co", "Si", "Si", "Si", "Si", "Co", "Co", "V", "V", "V", "V", "Co", "Co", "Si", "Si", "Si", "Si", "Co", "Co", "V", "V", "V", "V", "Co", "Co", "Si", "Si", "Si", "Si"], "cartesian_positions_angstrom": [[-1.936, 6.944, -16.036], [0.582, 4.426, -16.034], [2.47, 6.328, -15.292], [-0.038, 8.834, -15.291], [0.57, 1.898, -14.902], [-1.945, 4.411, -14.899], [2.457, 3.782, -14.375], [-0.056, 6.304, -14.374], [-2.156, 6.721, -13.756], [0.361, 4.204, -13.753], [-3.85, 5.029, -13.689], [-1.326, 2.506, -13.679], [3.922, 5.248, -13.508], [1.412, 7.769, -13.489], [-2.516, 3.806, -10.723], [-0.002, 6.272, -10.729], [0.013, 8.834, -10.722], [2.525, 3.802, -10.722], [0.002, 1.227, -10.705], [-2.518, 6.269, -10.722], [-0.003, 3.798, -10.713], [2.525, 6.279, -10.716], [-2.513, 4.228, -9.714], [-0.002, 5.848, -9.724], [0.006, 9.261, -9.717], [2.523, 4.228, -9.716], [-2.513, 5.848, -9.714], [2.518, 5.845, -9.713], [0.002, 4.232, -9.71], [0.006, 0.807, -9.696], [3.782, 3.871, -8.904], [-1.255, 6.203, -8.904], [-3.774, 3.874, -8.904], [1.262, 3.873, -8.905], [1.254, 6.201, -8.907], [-3.769, 6.202, -8.896], [3.776, 6.2, -8.898], [-1.258, 3.873, -8.9], [1.26, 2.522, -8.09], [-1.255, 7.555, -8.09], [1.258, 7.554, -8.096], [-1.259, 2.518, -8.089], [1.262, 5.038, -7.914], [-3.774, 5.035, -7.912], [3.78, 5.033, -7.912], [-1.255, 5.038, -7.912], [-2.516, 7.555, -7.167], [0.005, 7.553, -7.166], [0.0, 2.52, -7.165], [2.515, 7.557, -7.169], [2.52, 5.035, -7.063], [-5.032, 5.034, -7.061], [-2.516, 5.037, -7.062], [0.004, 5.039, -7.064], [2.519, 3.762, -6.225], [2.52, 6.312, -6.228], [-2.516, 6.31, -6.226], [-0.002, 3.763, -6.222], [0.001, 1.276, -6.227], [0.001, 6.312, -6.225], [-0.002, 8.796, -6.224], [-2.519, 3.764, -6.225], [1.26, 1.275, -5.337], [1.26, 3.764, -5.337], [1.262, 6.311, -5.338], [-1.257, 6.309, -5.336], [1.257, 8.797, -5.335], [-1.258, 1.276, -5.337], [-1.259, 8.798, -5.336], [-1.261, 3.762, -5.334], [-1.258, 5.036, -4.454], [-3.777, 5.037, -4.454], [1.259, 5.037, -4.455], [3.776, 5.037, -4.454], [1.258, 2.519, -4.444], [-1.259, 2.518, -4.441], [1.262, 7.553, -4.441], [-1.259, 7.554, -4.442], [0.0, 0.0, -3.561], [0.0, 2.518, -3.561], [-2.518, 2.518, -3.561], [-2.518, 5.036, -3.561], [2.518, 2.518, -3.561], [2.518, 5.036, -3.561], [0.0, 5.036, -3.561], [0.0, 7.553, -3.561], [0.0, 1.259, -2.67], [0.0, 3.777, -2.67], [-2.518, 3.777, -2.67], [-2.518, 6.294, -2.67], [2.518, 3.777, -2.67], [2.518, 6.294, -2.67], [0.0, 6.294, -2.67], [0.0, 8.812, -2.67], [-3.777, 3.777, -1.78], [1.259, 1.259, -1.78], [-1.259, 1.259, -1.78], [-1.259, 3.777, -1.78], [-1.259, 6.294, -1.78], [3.777, 3.777, -1.78], [1.259, 3.777, -1.78], [1.259, 6.294, -1.78], [-3.777, 5.036, -0.89], [1.259, 2.518, -0.89], [-1.259, 2.518, -0.89], [-1.259, 5.036, -0.89], [-1.259, 7.553, -0.89], [3.777, 5.036, -0.89], [1.259, 5.036, -0.89], [1.259, 7.553, -0.89], [-2.518, 2.518, 0.0], [-2.518, 5.036, 0.0], [0.0, 0.0, 0.0], [0.0, 2.518, 0.0], [0.0, 5.036, 0.0], [0.0, 7.553, 0.0], [2.518, 2.518, 0.0], [2.518, 5.036, 0.0], [-2.518, 3.777, 0.89], [-2.518, 6.294, 0.89], [0.0, 1.259, 0.89], [0.0, 3.777, 0.89], [0.0, 6.294, 0.89], [0.0, 8.812, 0.89], [2.518, 3.777, 0.89], [2.518, 6.294, 0.89], [-1.259, 1.259, 1.78], [-1.259, 3.777, 1.78], [-3.777, 3.777, 1.78], [1.259, 1.259, 1.78], [1.259, 3.777, 1.78], [1.259, 6.294, 1.78], [-1.259, 6.294, 1.78], [3.777, 3.777, 1.78], [-1.259, 2.518, 2.67], [-1.259, 5.036, 2.67], [-3.777, 5.036, 2.67], [1.259, 2.518, 2.67], [1.259, 5.036, 2.67], [1.259, 7.553, 2.67], [-1.259, 7.553, 2.67], [3.777, 5.036, 2.67], [0.0, 0.0, 3.561], [0.0, 2.518, 3.561], [-2.518, 2.518, 3.561], [-2.518, 5.036, 3.561], [2.518, 2.518, 3.561], [2.518, 5.036, 3.561], [0.0, 5.036, 3.561], [0.0, 7.553, 3.561], [-2.518, 3.774, 4.446], [2.518, 6.292, 4.443], [-2.513, 6.297, 4.442], [0.0, 1.258, 4.452], [2.519, 3.777, 4.443], [0.002, 3.774, 4.455], [0.004, 6.296, 4.454], [0.002, 8.814, 4.453], [-1.271, 6.293, 5.336], [-1.272, 3.775, 5.338], [1.276, 6.292, 5.341], [1.276, 3.779, 5.338], [3.763, 6.294, 5.341], [3.764, 3.778, 5.338], [-3.764, 3.774, 5.339], [-3.76, 6.292, 5.336], [-1.275, 5.035, 6.224], [-1.272, 7.552, 6.225], [-1.27, 2.518, 6.227], [1.277, 5.034, 6.23], [3.764, 5.035, 6.23], [1.278, 7.552, 6.226], [1.274, 2.518, 6.224], [-3.763, 5.034, 6.225], [0.004, 7.552, 7.064], [-0.0, 5.038, 7.065], [0.001, 2.518, 7.064], [5.038, 5.035, 7.067], [-2.513, 2.515, 7.168], [-2.519, 7.552, 7.17], [-2.519, 5.038, 7.169], [2.52, 5.032, 7.17], [-0.001, 6.296, 7.918], [0.003, 3.776, 7.915], [0.003, 8.812, 7.915], [0.005, 1.261, 7.917], [2.521, 3.775, 8.096], [2.518, 6.291, 8.094], [-2.514, 6.294, 8.098], [-2.516, 3.777, 8.094], [1.167, 3.776, 8.907], [1.164, 6.295, 8.905], [-1.163, 6.295, 8.906], [1.165, 8.818, 8.907], [1.167, 1.258, 8.91], [-1.164, 8.814, 8.906], [-1.162, 3.778, 8.907], [-1.162, 1.256, 8.908], [0.811, 5.034, 9.711], [0.801, 7.556, 9.71], [4.227, 5.032, 9.723], [-0.812, 7.554, 9.712], [-4.229, 5.036, 9.72], [0.816, 2.517, 9.72], [-0.805, 5.038, 9.716], [-0.804, 2.516, 9.71], [1.242, 5.035, 10.717], [1.249, 2.52, 10.723], [3.794, 5.032, 10.731], [-1.232, 7.568, 10.723], [-3.803, 5.038, 10.726], [-1.236, 5.042, 10.719], [1.222, 7.552, 10.722], [-1.234, 2.516, 10.713], [1.322, 5.123, 13.353], [-1.189, 7.645, 13.361], [1.122, 7.424, 13.495], [3.624, 4.91, 13.498], [-2.242, 4.077, 13.582], [0.273, 1.558, 13.59], [-2.666, 6.171, 14.206], [-0.148, 3.653, 14.211], [0.482, 9.317, 14.737], [2.998, 6.804, 14.741], [2.388, 3.674, 15.143], [-0.129, 6.186, 15.142], [-2.024, 4.294, 15.868], [0.496, 1.777, 15.871], [0.172, 3.971, 16.376], [-2.345, 6.489, 16.371], [1.443, 7.762, 16.513], [3.963, 5.244, 16.512], [1.77, 5.569, 16.965], [-0.75, 8.087, 16.965], [-1.336, 2.464, 17.72], [-3.852, 4.982, 17.72], [-0.824, 5.496, 18.068], [1.697, 2.976, 18.069], [1.136, 7.452, 18.712], [3.653, 4.934, 18.711], [1.452, 5.25, 19.188], [-1.065, 7.769, 19.188], [-2.326, 3.992, 19.445], [0.192, 1.474, 19.444], [-0.124, 3.676, 19.916], [-2.641, 6.194, 19.918], [2.956, 6.754, 20.562], [0.438, 9.274, 20.562], [-0.076, 6.241, 20.913], [2.445, 3.725, 20.915], [-2.005, 4.31, 21.666], [0.514, 1.794, 21.666], [0.186, 3.985, 22.117], [-2.332, 6.501, 22.12], [1.432, 7.749, 22.254], [3.954, 5.237, 22.258]]}, "structure_relaxed_in_r2scan": {"lattice_angstrom": [[5.035, 5.035, 0.0], [-5.035, 5.035, 0.0], [1.245, 1.198, 38.912]], "species": ["Co", "Co", "V", "V", "V", "V", "Co", "Co", "Si", "Si", "Co", "Co", "Si", "Si", "H", "H", "H", "H", "H", "H", "H", "H", "C", "C", "C", "C", "C", "C", "C", "C", "C", "C", "C", "C", "C", "C", "C", "C", "C", "C", "C", "C", "C", "C", "C", "C", "C", "C", "C", "C", "C", "C", "C", "C", "C", "C", "C", "C", "C", "C", "C", "C", "C", "C", "C", "C", "C", "C", "C", "C", "C", "C", "C", "C", "C", "C", "C", "C", "C", "C", "C", "C", "C", "C", "C", "C", "C", "C", "C", "C", "C", "C", "C", "C", "C", "C", "C", "C", "C", "C", "C", "C", "C", "C", "C", "C", "C", "C", "C", "C", "C", "C", "C", "C", "C", "C", "C", "C", "C", "C", "C", "C", "C", "C", "C", "C", "C", "C", "C", "C", "C", "C", "C", "C", "C", "C", "C", "C", "C", "C", "C", "C", "C", "C", "C", "C", "C", "C", "C", "C", "C", "C", "C", "C", "C", "C", "C", "C", "C", "C", "C", "C", "C", "C", "C", "C", "C", "C", "C", "C", "C", "C", "C", "C", "C", "C", "C", "C", "C", "C", "C", "C", "C", "C", "C", "C", "C", "C", "C", "C", "C", "C", "C", "C", "C", "C", "C", "C", "C", "C", "C", "C", "C", "C", "C", "C", "H", "H", "H", "H", "H", "H", "H", "H", "Si", "Si", "Co", "Co", "Si", "Si", "Co", "Co", "V", "V", "V", "V", "Co", "Co", "Si", "Si", "Si", "Si", "Co", "Co", "V", "V", "V", "V", "Co", "Co", "Si", "Si", "Si", "Si", "Co", "Co", "V", "V", "V", "V", "Co", "Co", "Si", "Si", "Si", "Si"], "cartesian_positions_angstrom": [[-2.007, 6.875, -16.091], [0.511, 4.357, -16.092], [2.286, 6.138, -15.301], [-0.226, 8.652, -15.302], [0.695, 2.024, -14.956], [-1.823, 4.541, -14.955], [2.476, 3.804, -14.434], [-0.042, 6.322, -14.435], [-2.13, 6.752, -13.772], [0.389, 4.235, -13.773], [-3.862, 5.02, -14.115], [-1.344, 2.502, -14.116], [3.996, 5.326, -13.637], [1.48, 7.845, -13.632], [-2.515, 3.805, -10.735], [0.002, 6.268, -10.737], [-0.002, 8.827, -10.734], [2.518, 3.798, -10.737], [0.002, 1.232, -10.736], [-2.518, 6.272, -10.728], [0.0, 3.795, -10.736], [2.511, 6.272, -10.737], [-2.519, 4.226, -9.727], [-0.002, 5.848, -9.728], [-0.003, 9.253, -9.727], [2.52, 4.224, -9.73], [-2.517, 5.849, -9.721], [2.516, 5.85, -9.728], [-0.004, 4.223, -9.727], [-0.002, 0.81, -9.727], [3.776, 3.864, -8.918], [-1.256, 6.207, -8.912], [-3.776, 3.861, -8.918], [1.26, 3.864, -8.922], [1.256, 6.205, -8.922], [-3.778, 6.206, -8.913], [3.775, 6.206, -8.917], [-1.26, 3.866, -8.915], [1.254, 2.521, -8.113], [-1.256, 7.555, -8.11], [1.258, 7.551, -8.114], [-1.263, 2.519, -8.111], [1.26, 5.035, -7.925], [-3.776, 5.031, -7.916], [3.778, 5.034, -7.921], [-1.258, 5.035, -7.916], [-2.517, 7.556, -7.187], [0.001, 7.554, -7.182], [-0.004, 2.52, -7.185], [2.515, 7.553, -7.182], [2.517, 5.037, -7.068], [-5.036, 5.036, -7.069], [-2.517, 5.035, -7.065], [0.003, 5.037, -7.069], [2.515, 3.764, -6.232], [2.515, 6.31, -6.232], [-2.52, 6.314, -6.233], [-0.001, 3.765, -6.234], [-0.003, 1.275, -6.232], [-0.002, 6.307, -6.23], [-0.003, 8.798, -6.232], [-2.52, 3.76, -6.229], [1.256, 1.278, -5.345], [1.256, 3.758, -5.344], [1.258, 6.311, -5.344], [-1.263, 6.313, -5.345], [1.256, 8.796, -5.342], [-1.261, 1.275, -5.344], [-1.26, 8.794, -5.342], [-1.26, 3.759, -5.344], [-1.258, 5.036, -4.458], [-3.777, 5.038, -4.459], [1.258, 5.036, -4.459], [3.777, 5.036, -4.458], [1.26, 2.518, -4.446], [-1.259, 2.516, -4.448], [1.256, 7.553, -4.448], [-1.259, 7.553, -4.447], [0.0, 0.0, -3.561], [0.0, 2.518, -3.561], [-2.518, 2.518, -3.561], [-2.518, 5.036, -3.561], [2.518, 2.518, -3.561], [2.518, 5.036, -3.561], [0.0, 5.036, -3.561], [0.0, 7.553, -3.561], [0.0, 1.259, -2.67], [0.0, 3.777, -2.67], [-2.518, 3.777, -2.67], [-2.518, 6.294, -2.67], [2.518, 3.777, -2.67], [2.518, 6.294, -2.67], [0.0, 6.294, -2.67], [0.0, 8.812, -2.67], [-3.777, 3.777, -1.78], [1.259, 1.259, -1.78], [-1.259, 1.259, -1.78], [-1.259, 3.777, -1.78], [-1.259, 6.294, -1.78], [3.777, 3.777, -1.78], [1.259, 3.777, -1.78], [1.259, 6.294, -1.78], [-3.777, 5.036, -0.89], [1.259, 2.518, -0.89], [-1.259, 2.518, -0.89], [-1.259, 5.036, -0.89], [-1.259, 7.553, -0.89], [3.777, 5.036, -0.89], [1.259, 5.036, -0.89], [1.259, 7.553, -0.89], [-2.518, 2.518, 0.0], [-2.518, 5.036, 0.0], [0.0, 0.0, 0.0], [0.0, 2.518, 0.0], [0.0, 5.036, 0.0], [0.0, 7.553, 0.0], [2.518, 2.518, 0.0], [2.518, 5.036, 0.0], [-2.518, 3.777, 0.89], [-2.518, 6.294, 0.89], [0.0, 1.259, 0.89], [0.0, 3.777, 0.89], [0.0, 6.294, 0.89], [0.0, 8.812, 0.89], [2.518, 3.777, 0.89], [2.518, 6.294, 0.89], [-1.259, 1.259, 1.78], [-1.259, 3.777, 1.78], [-3.777, 3.777, 1.78], [1.259, 1.259, 1.78], [1.259, 3.777, 1.78], [1.259, 6.294, 1.78], [-1.259, 6.294, 1.78], [3.777, 3.777, 1.78], [-1.259, 2.518, 2.67], [-1.259, 5.036, 2.67], [-3.777, 5.036, 2.67], [1.259, 2.518, 2.67], [1.259, 5.036, 2.67], [1.259, 7.553, 2.67], [-1.259, 7.553, 2.67], [3.777, 5.036, 2.67], [0.0, 0.0, 3.561], [0.0, 2.518, 3.561], [-2.518, 2.518, 3.561], [-2.518, 5.036, 3.561], [2.518, 2.518, 3.561], [2.518, 5.036, 3.561], [0.0, 5.036, 3.561], [0.0, 7.553, 3.561], [-2.516, 3.778, 4.447], [2.522, 6.296, 4.449], [-2.515, 6.292, 4.449], [0.002, 1.26, 4.46], [2.52, 3.777, 4.448], [0.0, 3.777, 4.456], [0.0, 6.294, 4.457], [0.001, 8.81, 4.456], [-1.272, 6.294, 5.345], [-1.275, 3.776, 5.343], [1.278, 6.294, 5.342], [1.276, 3.774, 5.342], [3.762, 6.292, 5.345], [3.762, 3.775, 5.343], [-3.759, 3.776, 5.342], [-3.758, 6.295, 5.343], [-1.272, 5.034, 6.233], [-1.272, 7.552, 6.233], [-1.27, 2.518, 6.231], [1.274, 5.033, 6.228], [3.762, 5.034, 6.231], [1.274, 7.552, 6.232], [1.278, 2.516, 6.23], [-3.759, 5.036, 6.229], [0.002, 7.554, 7.069], [0.002, 5.038, 7.068], [0.004, 2.519, 7.068], [5.037, 5.035, 7.068], [-2.516, 2.517, 7.183], [-2.515, 7.55, 7.181], [-2.517, 5.035, 7.182], [2.518, 5.035, 7.18], [0.001, 6.296, 7.918], [-0.001, 3.779, 7.918], [0.001, 8.81, 7.919], [-0.0, 1.26, 7.917], [2.521, 3.774, 8.106], [2.52, 6.294, 8.111], [-2.514, 6.294, 8.111], [-2.516, 3.778, 8.111], [1.172, 3.778, 8.909], [1.172, 6.295, 8.912], [-1.169, 6.295, 8.918], [1.172, 8.81, 8.914], [1.172, 1.262, 8.911], [-1.168, 8.814, 8.916], [-1.169, 3.782, 8.914], [-1.169, 1.261, 8.914], [0.807, 5.035, 9.714], [0.812, 7.553, 9.72], [4.223, 5.04, 9.724], [-0.809, 7.554, 9.725], [-4.224, 5.037, 9.721], [0.808, 2.521, 9.718], [-0.814, 5.036, 9.731], [-0.817, 2.523, 9.726], [1.236, 5.038, 10.722], [1.24, 2.527, 10.723], [3.803, 5.04, 10.733], [-1.242, 7.552, 10.73], [-3.804, 5.031, 10.732], [-1.233, 5.044, 10.742], [1.227, 7.549, 10.729], [-1.242, 2.524, 10.736], [1.461, 5.262, 13.523], [-1.056, 7.778, 13.524], [1.153, 7.473, 14.002], [3.668, 4.952, 13.998], [-2.146, 4.17, 13.665], [0.37, 1.652, 13.665], [-2.579, 6.256, 14.324], [-0.06, 3.738, 14.326], [0.674, 9.51, 14.837], [3.193, 6.991, 14.837], [2.266, 3.549, 15.179], [-0.252, 6.064, 15.177], [-2.026, 4.292, 15.981], [0.493, 1.775, 15.982], [0.146, 3.946, 16.524], [-2.371, 6.464, 16.522], [1.369, 7.685, 16.51], [3.888, 5.169, 16.511], [1.73, 5.528, 17.104], [-0.788, 8.047, 17.104], [-1.411, 2.39, 17.747], [-3.926, 4.906, 17.747], [-0.828, 5.49, 18.177], [1.691, 2.972, 18.177], [1.093, 7.41, 18.777], [3.611, 4.893, 18.777], [1.42, 5.219, 19.312], [-1.097, 7.737, 19.313], [-2.358, 3.959, 19.48], [0.161, 1.442, 19.478], [-0.165, 3.634, 20.015], [-2.682, 6.152, 20.015], [2.948, 6.745, 20.619], [0.428, 9.265, 20.619], [-0.145, 6.172, 21.043], [2.374, 3.656, 21.044], [-2.044, 4.273, 21.691], [0.474, 1.755, 21.69], [0.117, 3.916, 22.278], [-2.401, 6.434, 22.278], [1.406, 7.724, 22.275], [3.926, 5.207, 22.279]]}}, {"contact_face": "(110)", "contact_strains_percent": [5.2, 3.3], "area_angstrom2": 50.7, "formula": "C168H16Co16Si18V16", "electron_barrier_eV": 4.95, "hole_barrier_eV": 0.35, "interface_energy_J_per_m2": 2.67, "rough_electron_barriers_at_the_semiconductors_upper_and_lower_faces_from_the_field_in_its_middle_eV": [4.88, 5.02], "k_mesh": [4, 4, 1], "largest_force_eV_per_angstrom": 0.341, "relaxation_settled": true, "thickest_mixed_layer_angstrom": 0.0, "contact_atoms": 50, "contact_atoms_over_3.6_angstrom_from_the_semiconductors": 50, "structure_from_the_learned_potential": {"lattice_angstrom": [[5.035, 5.035, 0.0], [-5.035, 5.035, 0.0], [-0.002, -0.178, 36.832]], "species": ["Co", "Si", "Si", "Co", "V", "V", "Co", "Si", "Si", "Co", "V", "V", "Co", "Si", "Si", "H", "H", "H", "H", "H", "H", "H", "H", "C", "C", "C", "C", "C", "C", "C", "C", "C", "C", "C", "C", "C", "C", "C", "C", "C", "C", "C", "C", "C", "C", "C", "C", "C", "C", "C", "C", "C", "C", "C", "C", "C", "C", "C", "C", "C", "C", "C", "C", "C", "C", "C", "C", "C", "C", "C", "C", "C", "C", "C", "C", "C", "C", "C", "C", "C", "C", "C", "C", "C", "C", "C", "C", "C", "C", "C", "C", "C", "C", "C", "C", "C", "C", "C", "C", "C", "C", "C", "C", "C", "C", "C", "C", "C", "C", "C", "C", "C", "C", "C", "C", "C", "C", "C", "C", "C", "C", "C", "C", "C", "C", "C", "C", "C", "C", "C", "C", "C", "C", "C", "C", "C", "C", "C", "C", "C", "C", "C", "C", "C", "C", "C", "C", "C", "C", "C", "C", "C", "C", "C", "C", "C", "C", "C", "C", "C", "C", "C", "C", "C", "C", "C", "C", "C", "C", "C", "C", "C", "C", "C", "C", "C", "C", "C", "C", "C", "C", "C", "C", "C", "C", "C", "C", "C", "C", "C", "C", "H", "H", "H", "H", "H", "H", "H", "H", "Si", "Si", "Co", "V", "V", "Co", "Si", "Si", "Co", "V", "V", "Co", "Si", "Si", "Co", "V", "V", "Co", "Si", "Si", "Co", "V", "V", "Co", "Si", "Si", "Co", "V", "V", "Co", "Si", "Si", "Co", "V", "V"], "cartesian_positions_angstrom": [[0.671, 1.429, -14.755], [0.054, 6.496, -14.718], [3.601, 5.33, -14.642], [-1.959, 5.459, -14.22], [0.603, 8.886, -13.941], [0.354, 4.151, -13.801], [2.006, 6.586, -13.531], [1.918, 2.293, -12.97], [-1.99, 3.55, -12.902], [2.958, 4.292, -12.768], [-0.558, 1.451, -12.744], [-0.678, 6.86, -12.479], [-3.483, 5.233, -12.31], [1.272, 5.428, -11.804], [-0.2, 9.118, -11.589], [1.254, 2.533, -8.94], [-1.25, 5.026, -8.945], [1.251, 7.572, -8.94], [-3.772, 5.016, -8.942], [-1.265, 2.549, -8.95], [1.267, 5.012, -8.936], [3.775, 5.017, -8.944], [-1.253, 7.577, -8.941], [-1.26, 4.59, -7.943], [1.258, 4.58, -7.933], [-1.264, 2.973, -7.944], [1.258, 8.0, -7.936], [3.772, 4.583, -7.942], [-3.779, 4.582, -7.939], [1.254, 2.962, -7.935], [-1.259, 8.002, -7.937], [-0.004, 4.941, -7.129], [-2.518, 2.612, -7.125], [-2.52, 4.942, -7.129], [2.519, 2.612, -7.123], [-0.009, 2.611, -7.128], [2.517, 4.944, -7.127], [-0.002, 7.643, -7.124], [-0.005, 9.974, -7.128], [-0.005, 1.257, -6.31], [-2.519, 6.293, -6.306], [2.515, 6.294, -6.312], [-0.002, 6.29, -6.31], [-0.004, 3.777, -6.142], [0.0, 8.808, -6.139], [-2.518, 3.777, -6.14], [2.518, 3.78, -6.139], [-3.78, 6.296, -5.385], [3.772, 6.293, -5.385], [-1.257, 6.292, -5.386], [1.255, 6.29, -5.388], [-1.261, 3.781, -5.287], [3.778, 3.781, -5.286], [1.256, 3.778, -5.293], [-3.777, 3.777, -5.291], [1.259, 2.513, -4.448], [-3.777, 5.044, -4.448], [-1.259, 2.508, -4.449], [-1.259, 7.542, -4.45], [-1.26, 5.049, -4.445], [3.775, 5.049, -4.444], [1.259, 7.541, -4.45], [1.261, 5.043, -4.447], [0.0, 0.0, -3.561], [0.0, 2.518, -3.561], [-2.518, 2.518, -3.561], [-2.518, 5.036, -3.561], [2.518, 2.518, -3.561], [2.518, 5.036, -3.561], [0.0, 5.036, -3.561], [0.0, 7.553, -3.561], [0.0, 1.259, -2.67], [0.0, 3.777, -2.67], [-2.518, 3.777, -2.67], [-2.518, 6.294, -2.67], [2.518, 3.777, -2.67], [2.518, 6.294, -2.67], [0.0, 6.294, -2.67], [0.0, 8.812, -2.67], [-3.777, 3.777, -1.78], [1.259, 1.259, -1.78], [-1.259, 1.259, -1.78], [-1.259, 3.777, -1.78], [-1.259, 6.294, -1.78], [3.777, 3.777, -1.78], [1.259, 3.777, -1.78], [1.259, 6.294, -1.78], [-3.777, 5.036, -0.89], [1.259, 2.518, -0.89], [-1.259, 2.518, -0.89], [-1.259, 5.036, -0.89], [-1.259, 7.553, -0.89], [3.777, 5.036, -0.89], [1.259, 5.036, -0.89], [1.259, 7.553, -0.89], [-2.518, 2.518, 0.0], [-2.518, 5.036, 0.0], [0.0, 0.0, 0.0], [0.0, 2.518, 0.0], [0.0, 5.036, 0.0], [0.0, 7.553, 0.0], [2.518, 2.518, 0.0], [2.518, 5.036, 0.0], [-2.518, 3.777, 0.89], [-2.518, 6.294, 0.89], [0.0, 1.259, 0.89], [0.0, 3.777, 0.89], [0.0, 6.294, 0.89], [0.0, 8.812, 0.89], [2.518, 3.777, 0.89], [2.518, 6.294, 0.89], [-1.259, 1.259, 1.78], [-1.259, 3.777, 1.78], [-3.777, 3.777, 1.78], [1.259, 1.259, 1.78], [1.259, 3.777, 1.78], [1.259, 6.294, 1.78], [-1.259, 6.294, 1.78], [3.777, 3.777, 1.78], [-1.259, 2.518, 2.67], [-1.259, 5.036, 2.67], [-3.777, 5.036, 2.67], [1.259, 2.518, 2.67], [1.259, 5.036, 2.67], [1.259, 7.553, 2.67], [-1.259, 7.553, 2.67], [3.777, 5.036, 2.67], [0.0, 0.0, 3.561], [0.0, 2.518, 3.561], [-2.518, 2.518, 3.561], [-2.518, 5.036, 3.561], [2.518, 2.518, 3.561], [2.518, 5.036, 3.561], [0.0, 5.036, 3.561], [0.0, 7.553, 3.561], [2.521, 6.292, 4.444], [-2.517, 6.293, 4.448], [-2.515, 3.779, 4.442], [2.521, 3.777, 4.443], [0.004, 1.259, 4.45], [0.002, 8.813, 4.454], [0.002, 6.294, 4.449], [0.0, 3.775, 4.452], [-1.267, 6.295, 5.333], [-3.764, 6.287, 5.34], [3.769, 6.296, 5.337], [-3.76, 3.773, 5.336], [1.271, 6.291, 5.333], [3.764, 3.78, 5.336], [-1.272, 3.778, 5.334], [1.275, 3.768, 5.334], [3.767, 5.036, 6.225], [1.275, 7.548, 6.22], [-1.267, 5.036, 6.224], [-1.274, 7.554, 6.221], [-3.767, 5.03, 6.225], [1.272, 5.032, 6.222], [-1.273, 2.52, 6.227], [1.269, 2.512, 6.226], [0.002, 5.033, 7.067], [-0.0, 7.553, 7.059], [-5.036, 5.038, 7.062], [-0.002, 2.515, 7.067], [2.521, 5.039, 7.166], [2.515, 7.549, 7.165], [-2.518, 5.035, 7.164], [-2.516, 7.551, 7.166], [0.0, 3.773, 7.916], [0.001, 8.815, 7.912], [0.004, 6.295, 7.91], [-0.003, 1.256, 7.915], [2.52, 6.298, 8.098], [-2.519, 3.772, 8.096], [-2.519, 6.295, 8.097], [2.521, 3.774, 8.092], [-1.164, 8.81, 8.902], [-1.163, 3.771, 8.909], [-1.162, 6.293, 8.898], [1.162, 6.297, 8.899], [1.164, 3.776, 8.9], [1.16, 8.811, 8.905], [1.162, 1.259, 8.896], [-1.163, 1.259, 8.902], [0.812, 2.515, 9.706], [0.808, 5.034, 9.702], [-0.806, 7.551, 9.71], [4.224, 5.035, 9.716], [-0.802, 5.04, 9.716], [-0.797, 2.512, 9.716], [0.807, 7.554, 9.713], [-4.227, 5.036, 9.712], [1.237, 2.529, 10.709], [3.792, 5.028, 10.719], [-1.245, 7.55, 10.707], [1.229, 5.046, 10.71], [-3.798, 5.02, 10.713], [-1.227, 5.044, 10.723], [-1.223, 2.522, 10.72], [1.225, 7.555, 10.719], [1.45, 5.087, 13.384], [-0.031, 8.785, 13.625], [-0.314, 3.943, 14.1], [1.921, 7.346, 14.283], [1.794, 2.675, 14.557], [3.316, 4.884, 14.578], [-1.813, 5.614, 14.714], [-0.678, 1.848, 14.784], [-0.774, 7.618, 15.34], [-4.155, 5.024, 15.616], [0.633, 5.312, 15.735], [-1.838, 3.702, 16.029], [2.669, 3.841, 16.452], [1.181, 7.705, 16.523], [0.568, 2.698, 16.578], [3.211, 6.232, 17.0], [-2.061, 6.327, 17.191], [4.554, 3.797, 17.624], [-0.528, 4.377, 17.764], [0.567, 0.84, 17.892], [0.512, 6.415, 18.19], [-2.92, 3.896, 18.512], [1.86, 4.062, 18.735], [-0.558, 2.5, 19.0], [-1.217, 7.51, 19.284], [2.452, 6.512, 19.355], [1.793, 1.452, 19.646], [4.409, 4.923, 19.912], [-0.882, 5.092, 20.126], [0.724, 7.61, 20.444], [0.669, 3.111, 20.759], [-3.27, 4.612, 20.876], [1.718, 5.194, 21.014], [-1.744, 2.661, 21.447], [3.065, 2.759, 21.639]]}, "structure_relaxed_in_r2scan": {"lattice_angstrom": [[5.035, 5.035, 0.0], [-5.035, 5.035, 0.0], [-0.031, -0.139, 36.824]], "species": ["Co", "Si", "Si", "Co", "V", "V", "Co", "Si", "Si", "Co", "V", "V", "Co", "Si", "Si", "H", "H", "H", "H", "H", "H", "H", "H", "C", "C", "C", "C", "C", "C", "C", "C", "C", "C", "C", "C", "C", "C", "C", "C", "C", "C", "C", "C", "C", "C", "C", "C", "C", "C", "C", "C", "C", "C", "C", "C", "C", "C", "C", "C", "C", "C", "C", "C", "C", "C", "C", "C", "C", "C", "C", "C", "C", "C", "C", "C", "C", "C", "C", "C", "C", "C", "C", "C", "C", "C", "C", "C", "C", "C", "C", "C", "C", "C", "C", "C", "C", "C", "C", "C", "C", "C", "C", "C", "C", "C", "C", "C", "C", "C", "C", "C", "C", "C", "C", "C", "C", "C", "C", "C", "C", "C", "C", "C", "C", "C", "C", "C", "C", "C", "C", "C", "C", "C", "C", "C", "C", "C", "C", "C", "C", "C", "C", "C", "C", "C", "C", "C", "C", "C", "C", "C", "C", "C", "C", "C", "C", "C", "C", "C", "C", "C", "C", "C", "C", "C", "C", "C", "C", "C", "C", "C", "C", "C", "C", "C", "C", "C", "C", "C", "C", "C", "C", "C", "C", "C", "C", "C", "C", "C", "C", "C", "H", "H", "H", "H", "H", "H", "H", "H", "Si", "Si", "Co", "V", "V", "Co", "Si", "Si", "Co", "V", "V", "Co", "Si", "Si", "Co", "V", "V", "Co", "Si", "Si", "Co", "V", "V", "Co", "Si", "Si", "Co", "V", "V", "Co", "Si", "Si", "Co", "V", "V"], "cartesian_positions_angstrom": [[0.65, 1.397, -14.726], [0.038, 6.454, -14.754], [3.584, 5.325, -14.638], [-1.945, 5.442, -14.24], [0.567, 8.808, -13.951], [0.362, 4.129, -13.8], [1.963, 6.588, -13.571], [1.936, 2.317, -12.959], [-2.015, 3.55, -12.922], [2.956, 4.306, -12.768], [-0.566, 1.5, -12.736], [-0.625, 6.95, -12.497], [-3.499, 5.256, -12.406], [1.314, 5.473, -11.796], [-0.186, 9.19, -11.593], [1.256, 2.55, -8.956], [-1.255, 5.016, -8.959], [1.258, 7.588, -8.952], [-3.76, 5.008, -8.953], [-1.261, 2.534, -8.949], [1.271, 5.01, -8.955], [3.781, 5.016, -8.955], [-1.255, 7.575, -8.952], [-1.26, 4.592, -7.951], [1.26, 4.591, -7.944], [-1.258, 2.961, -7.942], [1.261, 8.007, -7.941], [3.777, 4.592, -7.946], [-3.775, 4.593, -7.942], [1.26, 2.968, -7.945], [-1.259, 7.999, -7.943], [0.001, 4.947, -7.137], [-2.516, 2.606, -7.136], [-2.517, 4.946, -7.138], [2.517, 2.604, -7.137], [-0.0, 2.604, -7.138], [2.518, 4.946, -7.137], [0.001, 7.642, -7.137], [-0.0, 9.983, -7.137], [0.002, 1.258, -6.329], [-2.515, 6.293, -6.329], [2.519, 6.294, -6.328], [0.0, 6.296, -6.328], [-0.002, 3.776, -6.141], [-0.003, 8.814, -6.14], [-2.514, 3.777, -6.14], [2.522, 3.774, -6.141], [-3.775, 6.295, -5.401], [3.779, 6.296, -5.398], [-1.26, 6.296, -5.397], [1.259, 6.296, -5.398], [-1.258, 3.773, -5.293], [3.777, 3.774, -5.294], [1.26, 3.775, -5.298], [-3.775, 3.774, -5.297], [1.259, 2.508, -4.451], [-3.777, 5.044, -4.454], [-1.258, 2.51, -4.449], [-1.26, 7.546, -4.449], [-1.258, 5.042, -4.451], [3.775, 5.04, -4.453], [1.259, 7.545, -4.449], [1.26, 5.043, -4.453], [0.0, 0.0, -3.561], [0.0, 2.518, -3.561], [-2.518, 2.518, -3.561], [-2.518, 5.036, -3.561], [2.518, 2.518, -3.561], [2.518, 5.036, -3.561], [0.0, 5.036, -3.561], [0.0, 7.553, -3.561], [0.0, 1.259, -2.67], [0.0, 3.777, -2.67], [-2.518, 3.777, -2.67], [-2.518, 6.294, -2.67], [2.518, 3.777, -2.67], [2.518, 6.294, -2.67], [0.0, 6.294, -2.67], [0.0, 8.812, -2.67], [-3.777, 3.777, -1.78], [1.259, 1.259, -1.78], [-1.259, 1.259, -1.78], [-1.259, 3.777, -1.78], [-1.259, 6.294, -1.78], [3.777, 3.777, -1.78], [1.259, 3.777, -1.78], [1.259, 6.294, -1.78], [-3.777, 5.036, -0.89], [1.259, 2.518, -0.89], [-1.259, 2.518, -0.89], [-1.259, 5.036, -0.89], [-1.259, 7.553, -0.89], [3.777, 5.036, -0.89], [1.259, 5.036, -0.89], [1.259, 7.553, -0.89], [-2.518, 2.518, 0.0], [-2.518, 5.036, 0.0], [0.0, 0.0, 0.0], [0.0, 2.518, 0.0], [0.0, 5.036, 0.0], [0.0, 7.553, 0.0], [2.518, 2.518, 0.0], [2.518, 5.036, 0.0], [-2.518, 3.777, 0.89], [-2.518, 6.294, 0.89], [0.0, 1.259, 0.89], [0.0, 3.777, 0.89], [0.0, 6.294, 0.89], [0.0, 8.812, 0.89], [2.518, 3.777, 0.89], [2.518, 6.294, 0.89], [-1.259, 1.259, 1.78], [-1.259, 3.777, 1.78], [-3.777, 3.777, 1.78], [1.259, 1.259, 1.78], [1.259, 3.777, 1.78], [1.259, 6.294, 1.78], [-1.259, 6.294, 1.78], [3.777, 3.777, 1.78], [-1.259, 2.518, 2.67], [-1.259, 5.036, 2.67], [-3.777, 5.036, 2.67], [1.259, 2.518, 2.67], [1.259, 5.036, 2.67], [1.259, 7.553, 2.67], [-1.259, 7.553, 2.67], [3.777, 5.036, 2.67], [0.0, 0.0, 3.561], [0.0, 2.518, 3.561], [-2.518, 2.518, 3.561], [-2.518, 5.036, 3.561], [2.518, 2.518, 3.561], [2.518, 5.036, 3.561], [0.0, 5.036, 3.561], [0.0, 7.553, 3.561], [2.518, 6.293, 4.448], [-2.519, 6.291, 4.447], [-2.518, 3.778, 4.448], [2.519, 3.778, 4.446], [0.001, 1.261, 4.457], [-0.0, 8.812, 4.458], [-0.001, 6.295, 4.454], [-0.0, 3.775, 4.457], [-1.274, 6.292, 5.341], [-3.762, 6.296, 5.339], [3.762, 6.292, 5.342], [-3.762, 3.778, 5.344], [1.273, 6.295, 5.341], [3.762, 3.775, 5.343], [-1.274, 3.774, 5.346], [1.274, 3.78, 5.344], [3.762, 5.034, 6.234], [1.273, 7.554, 6.233], [-1.273, 5.035, 6.234], [-1.272, 7.552, 6.232], [-3.762, 5.039, 6.233], [1.273, 5.037, 6.233], [-1.272, 2.515, 6.232], [1.273, 2.516, 6.234], [0.001, 5.035, 7.07], [0.001, 7.553, 7.068], [-5.035, 5.034, 7.072], [-0.001, 2.517, 7.07], [2.515, 5.034, 7.18], [2.519, 7.554, 7.18], [-2.517, 5.038, 7.182], [-2.517, 7.55, 7.183], [-0.001, 3.775, 7.917], [-0.002, 8.811, 7.92], [-0.002, 6.294, 7.921], [0.001, 1.259, 7.92], [2.523, 6.293, 8.102], [-2.517, 3.779, 8.104], [-2.512, 6.294, 8.112], [2.517, 3.775, 8.106], [-1.171, 8.815, 8.919], [-1.17, 3.774, 8.913], [-1.17, 6.295, 8.919], [1.174, 6.293, 8.91], [1.172, 3.77, 8.908], [1.172, 8.813, 8.913], [1.172, 1.259, 8.914], [-1.169, 1.261, 8.916], [0.809, 2.52, 9.725], [0.81, 5.029, 9.715], [-0.82, 7.551, 9.729], [4.222, 5.039, 9.723], [-0.816, 5.033, 9.723], [-0.82, 2.518, 9.725], [0.811, 7.554, 9.72], [-4.227, 5.039, 9.724], [1.242, 2.522, 10.731], [3.807, 5.046, 10.736], [-1.249, 7.55, 10.738], [1.224, 5.028, 10.73], [-3.816, 5.044, 10.739], [-1.217, 5.03, 10.741], [-1.228, 2.524, 10.741], [1.225, 7.554, 10.733], [1.433, 4.998, 13.392], [-0.074, 8.71, 13.591], [-0.291, 3.9, 14.208], [1.868, 7.237, 14.298], [1.811, 2.619, 14.537], [3.326, 4.846, 14.568], [-1.776, 5.604, 14.726], [-0.691, 1.802, 14.761], [-0.717, 7.6, 15.371], [-4.153, 5.022, 15.601], [0.681, 5.378, 15.75], [-1.844, 3.71, 16.041], [2.699, 3.828, 16.439], [1.209, 7.734, 16.555], [0.597, 2.72, 16.528], [3.207, 6.239, 16.995], [-2.068, 6.295, 17.202], [4.56, 3.791, 17.642], [-0.508, 4.379, 17.743], [0.552, 0.849, 17.868], [0.516, 6.414, 18.194], [-2.893, 3.924, 18.525], [1.858, 4.075, 18.723], [-0.561, 2.51, 18.987], [-1.235, 7.516, 19.272], [2.451, 6.532, 19.353], [1.777, 1.468, 19.639], [4.393, 4.938, 19.902], [-0.927, 5.089, 20.101], [0.701, 7.634, 20.431], [0.664, 3.129, 20.757], [-3.312, 4.634, 20.883], [1.691, 5.222, 20.983], [-1.752, 2.718, 21.423], [3.045, 2.775, 21.63]]}}], "notes_on_the_results": {"notes": ["at hole barriers under 0.59 eV the Fermi level is inside r²SCAN's own valence band, whose holes may hold the barrier up", "the search could add or remove atoms at the chemical potentials given, as if from a reservoir, and the interface energy includes what that gained; had the two crystals been their only source, with pure elements left over, the same cells would give 2.99 J/m², or less if those elements reacted in turn"]}, "run_times": ["structure search with the learned potential PET-MAD, 2 runs (234 to 256 atoms): 1,322 to 2,216 s each on 16 vCPUs (AMD EPYC, Intel Xeon).", "r²SCAN relaxation in our DFT code, 2 runs (234 to 256 atoms): 357 to 441 s each on 16 vCPUs (AMD EPYC, Intel Xeon).", "r²SCAN single point in our DFT code, 2 runs (234 to 256 atoms): 516 to 1,058 s each on 16 vCPUs (AMD EPYC)."]}